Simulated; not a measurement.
{"formula": "BaO2", "space_group": "I4/mmm", "property": "the electronic and static permittivities, Born charges and optical vibrations at Γ", "method": {"name": "the dielectric response, starting from the crystal as relaxed in BLYP", "program": "our DFT code", "run_in": "BLYP", "as_run": ["Our DFT code calculated the response to a field and the vibrations at Γ by perturbation theory in BLYP, for the relaxed crystal."], "by_quantity": ["birefringence: BLYP, of the electrons alone, at long wavelengths; in size", "refractive index: BLYP, of the electrons alone, at long wavelengths"], "in_general": "Perturbation theory gives the electronic permittivity and, except in most magnets, the Born charges. Where it can't take the ground state's functional, another stands in. Harmonic vibrations give the ions' part. Against measurements, r²SCAN's electronic permittivity was typically 5% off (HSE06's 2%), at worst 31% high or 66% low, and the top frequency 3%. Across 120 crystals, r²SCAN's static permittivity was typically 4% off below 20, and 21% above. Our DFT code gives the electrons' response and force constants. A repeat uses VASP. Our own scripts take slopes where runs give only forces or Berry phases, impose symmetry and sum rules, find the modes, and apply Gonze and Lee's formulas."}, "notes": ["Our DFT code calculated the response to a field and the vibrations at Γ by perturbation theory in BLYP, for the relaxed crystal."], "values": {"electronic_permittivity": 3.38, "static_permittivity": 19.5, "refractive_index": 1.838, "birefringence": 0.06, "lowest_optical_vibration_at_Γ_in_cm⁻¹": 98, "highest_vibration_at_Γ_without_the_longitudinal_shift_in_cm⁻¹": 826, "highest_vibration_at_Γ_with_the_longitudinal_shift_in_cm⁻¹": 826}, "structure": {"cell": {"a": 3.893, "c": 7.046}, "sites": [["Ba", "2a", 0, 0, 0], ["O", "4e", 0, 0, 0.3922]], "relaxed_in": "BLYP", "starting_structure": "a measured one from the Crystallography Open Database"}, "notes_on_the_results": {"notes": ["Electronic permittivity ε∞, with the ions held: 3.30 in the plane of a and b and 3.53 along c, with a mean of 3.38. Well below the gap and above the vibrations, the mean gives a refractive index of 1.838, and the birefringence is 0.060, with the higher index for a field along c.", "Born charges in e, as means over directions: Ba +2.82, O −1.41.", "Static permittivity, with the ions free and the cell held: 19.3 in the plane of a and b and 19.9 along c, with a mean of 19.5. Of the 16.1 that the ions add to the mean, 10.7 comes from the vibration at 135 cm⁻¹ (kinetic energy 81% O and 19% Ba) and 5.46 from that at 127 cm⁻¹ (81% O and 19% Ba). The polar vibrations' mean frequency, weighted by what each adds and taken over inverse squares, is 132 cm⁻¹.", "Optical vibrations at Γ, without the longitudinal shift, in cm⁻¹: 98 (×2), 127*, 135* (×2), 826. Those marked * are infrared-active. The lowest one's kinetic energy is 100% O, and the highest one's 100% O. With the field that a long polar wave brings, the polar vibrations reach 326 cm⁻¹ at most, so the highest frequency is still the 826 of one that isn't polar."]}, "run_times": {"this_calculation": ["Our DFT code, BLYP DFPT Γ-point phonons, permittivity and Born charges with their ground state (3 atoms, 245 k-points): 15 s on 4 vCPUs (Intel Xeon)."]}}